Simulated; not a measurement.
{"formula": "Ag2BeSnSe4", "space_group": "I-42m", "property": "electric field gradients and quadrupole couplings", "method": {"name": "r²SCAN+rVV10", "program": "dft", "known_error": "In our tests on 74 crystals, 83 quadrupole couplings of various elements lay typically 10% from the measured ones, and within 25% four times in five, though small ones can be far off."}, "notes": ["The gradients are for atoms at rest. Vzz is the tensor's principal value of largest size.", "Spin–orbit coupling is left out, which can move the gradients at and beside Sn. In our tests it moved some heavy elements' by next to nothing, and Bi's in Bi₂Se₃ by over half.", "The remaining notes are on the crystal's structure and ground state.", "The ground state's two gaps alone don't show whether spin–orbit coupling has inverted the bands.", "r²SCAN+rVV10 puts Cu's and Ag's filled d levels too high, so such a compound's gap is typically 0.6 to 1.1 eV too narrow, and can close."], "structure": {"cell": {"a": 5.52, "c": 12.643}, "sites": [["Ag", "4d", 0, 0.5, 0.25], ["Be", "2a", 0, 0, 0], ["Sn", "2b", 0, 0, 0.5], ["Se", "8i", 0.2254, 0.2254, 0.1116]], "relaxed_in": "r²SCAN+rVV10", "starting_structure": "a calculated one, made by putting other elements into a structure from the Materials Project or the Crystallography Open Database and relaxing it with the learned potential PET-OMat"}, "values": {"sites": {"Ag": {"Vzz_1e21_V_per_m2": -6.59, "asymmetry": 0.0}, "Be": {"Vzz_1e21_V_per_m2": 0.0}, "Sn": {"Vzz_1e21_V_per_m2": 4.77, "asymmetry": 0.0}, "Se": {"Vzz_1e21_V_per_m2": 29.5, "asymmetry": 0.61}}}, "ground_state": {"method": "r²SCAN+rVV10", "program": "dft", "energy_above_hull_meV_per_atom": 54, "magnetic_order": "none"}, "notes_on_the_results": {"notes": ["At Be, Vzz is under 0.005 in size, and is counted as zero."]}, "run_times": {"this_property": ["r²SCAN+rVV10 single point with electric field gradients (8 atoms, 200 k-points): 16 s on 4 vCPUs (AMD EPYC)."]}}